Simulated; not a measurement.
{"formula": "BaMgRhGa2", "space_group": "P4/mmm", "property": "Bader charges", "method": {"name": "r²SCAN, with Bader's analysis of the density", "program": "our DFT code", "known_error": "In our tests on over 100 crystals, our DFT code's and VASP's mean charges of an element differed by 0.01 e in the median, and by about 0.3 e at most, in perchlorates, where our DFT code's match a calculation with all the electrons."}, "notes": ["A Bader charge is not an oxidation state: in a salt it's usually smaller, and in an alloy it also counts how the atoms share the space.", "Our own script averages the atoms' charges, and gives any maximum of the density on a bond between two like atoms of a non-metal or metalloid to those atoms.", "Electrons between the atoms, as in an electride, count as an atom's unless the density has a maximum there."], "caution": "The crystal's structure or ground state is in some doubt; see the notes after the results.", "structure": {"cell": {"a": 4.853, "c": 4.994}, "sites": [["Ba", "1a", 0, 0, 0], ["Mg", "1c", 0.5, 0.5, 0], ["Rh", "1d", 0.5, 0.5, 0.5], ["Ga", "2e", 0, 0.5, 0.5]], "relaxed_in": "r²SCAN", "starting_structure": "a calculated one from the Alexandria database"}, "values": {"mean_charges_e": {"Ba": 1.01, "Mg": 1.32, "Rh": -2.06, "Ga": -0.14}, "mean_basin_volumes_Å3": {"Ba": 29.2, "Mg": 9.6, "Rh": 31.6, "Ga": 23.6}}, "ground_state": {"method": "r²SCAN", "program": "our DFT code", "energy_above_hull_meV_per_atom": 45, "magnetic_order": "ferromagnetic"}, "notes_on_the_results": {"notes": ["The remaining notes are on the crystal's structure and ground state.", "DFT often gives a metal weak moments that the real one lacks, so this one's may not be real."]}, "run_times": {"this_property": ["Our DFT code, r²SCAN single point with Bader charges (5 atoms, 686 k-points, spin-polarised): 44 s on 4 vCPUs (AMD EPYC)."]}}